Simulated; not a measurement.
{"formula": "Ni4SnAs3", "space_group": "Imm2", "property": "electric field gradients and quadrupole couplings", "method": {"name": "r²SCAN", "program": "our DFT code", "known_error": "In our tests on 74 crystals, 83 quadrupole couplings of various elements lay typically 10% from the measured ones, and within 25% four times in five, though small ones can be far off."}, "notes": ["The gradients are for atoms at rest. Vzz is the tensor's principal value of largest size. A coupling is the size of eQVzz/h, for the isotope's tabulated quadrupole moment Q (Stone, IAEA, INDC(NDS)-0833, 2021). A site's number counts its element's sites in the structure's order.", "Spin–orbit coupling is left out, which can move the gradients at and beside Sn. In our tests it moved some heavy elements' by next to nothing, and Bi's in Bi₂Se₃ by over half."], "caution": "Some of these results are doubtful; see the notes after them.", "values": {"sites": {"Ni1": {"Vzz_1e21_V_per_m2": -2.87, "asymmetry": 0.29, "isotope": "61Ni", "quadrupole_coupling_size_MHz": 11.2, "highest_NQR_line_MHz": 5.69}, "Ni2": {"Vzz_1e21_V_per_m2": -1.92, "asymmetry": 0.69, "isotope": "61Ni", "quadrupole_coupling_size_MHz": 7.52, "highest_NQR_line_MHz": 4.05}, "Sn": {"Vzz_1e21_V_per_m2": 7.07, "asymmetry": 0.89}, "As1": {"Vzz_1e21_V_per_m2": -3.04, "asymmetry": 0.57, "Vzz_axis": "along a", "isotope": "75As", "quadrupole_coupling_size_MHz": 22.9, "highest_NQR_line_MHz": 12.0}, "As2": {"Vzz_1e21_V_per_m2": 3.72, "asymmetry": 0.18, "Vzz_axis": "at 60° to its shortest bond (to Ni)", "isotope": "75As", "quadrupole_coupling_size_MHz": 27.9, "highest_NQR_line_MHz": 14.0}}}, "structure": {"cell": {"a": 3.649, "b": 10.171, "c": 6.341}, "sites": [["Ni", "4d", 0, 0.124, 0], ["Ni", "4d", 0, 0.3661, 0.0488], ["Sn", "2a", 0, 0, 0.3594], ["As", "2b", 0, 0.5, 0.3512], ["As", "4d", 0, 0.2654, 0.6913]], "relaxed_in": "r²SCAN", "starting_structure": "a calculated one, made by putting other elements into a structure from the Materials Project or the Crystallography Open Database and relaxing it with the learned potential PET-OMat"}, "ground_state": {"method": "r²SCAN", "program": "our DFT code", "energy_above_hull_meV_per_atom": 11, "magnetic_order": "none"}, "notes_on_the_results": {"notes": ["By Löwdin's projections, As1's p orbital along the axis of Vzz holds 1.27 electrons, and the two across it 1.22 each on average; As2's p orbital along the axis of Vzz holds 1.20 electrons, and the two across it 1.25 each on average. These counts move charge from anions to cations, so they compare only between sites with like neighbours, and to about 0.03 electron. In our tests an imbalance of under 0.2 electron followed the gradient poorly.", "The gradient at Ni1 and Ni2 is less sure than the known error says. In our repeats of gradients over 0.3 × 10²¹ V/m² that passed our other checks, our DFT code's and VASP's sizes differed by over a quarter at 17 of 48 sites of Ni and 12 of 44 of Ir, against 4% of all others.", "At Ni1, Ni2 and Sn, a coarser mesh of k-points may change the gradient by up to a quarter, or by 0.04 × 10²¹ V/m² where it is small.", "Where the asymmetry is near 1, Vzz's sign and axis say little."]}, "run_times": {"this_property": ["Our DFT code, r²SCAN single point with electric field gradients, 2 runs (8 atoms): 24 s (1,600 k-points) and 40 s (3,600 k-points) on 16 vCPUs (AMD EPYC).", "Our DFT code, r²SCAN single point (8 atoms, 864 k-points): 69 s on 4 vCPUs (AMD EPYC).", "Together these used 22 vCPU-minutes."]}}